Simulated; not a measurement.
{"formula": "ScMgZnAl", "space_group": "F-43m", "property": "orbital make-up of the electronic states", "method": {"name": "r²SCAN, with Löwdin's projections of the states", "program": "our DFT code", "known_error": "In our tests on 61 crystals, our DFT code and VASP agreed within 0.05 eV on a centre and 1 point on a share nine times in ten, but another choice of orbitals often changes a share by 10 to 60% of itself, and typically moves a centre by 0.1 eV, or by 0.3 for an early metal's d and 0.7 for a metal's p."}, "notes": ["Our DFT code projects the states on free atoms' orbitals, made orthogonal by Löwdin's method, and our own script averages over energy, so counts and shares are approximate.", "A shell's centre is the mean energy of the middle 80% of its filled states, over all its element's atoms, and its marks are the means around their 10% and 90% points. Its count includes its share of the bonds, so a formally empty shell has one too.", "In our tests against measurement (in arXiv:1505.05245 and arXiv:2007.11150), r²SCAN put the d states of Zn and Cd 1.6 to 3.2 eV too high.", "Energies are from the Fermi level, and states are counted down to −17 eV. A shell may have gaps between its marks, so its centre is a mean and needn't be a level. Weight in a distant band can pull a mark far out, and the centre too.", "Densities of states are of both spins, and are converged to about 5%, except beside narrow peaks and in dips. Those at the Fermi level are averaged over about 0.1 eV, so beside a steep edge they take in its tail.", "The rest of the states lies in shells that aren't named, such as most elements' outer s, or in no orbital, as between the atoms. Most metals' empty p shells aren't projected on, so their neighbours' counts and shares take in part of that weight.", "The d shell of Sc is wide enough to take in part of the neighbours' states, so its weight in the filled states and at the Fermi level can be too high."], "values": {"filled_shells": {"Sc 3d": {"electrons_per_atom": 2.3, "centre_eV": -2.1, "lower_mark_eV": -5.0, "upper_mark_eV": -0.5}, "Zn 3d": {"electrons_per_atom": 10.0, "centre_eV": -7.78, "lower_mark_eV": -7.9, "upper_mark_eV": -7.7}, "Al 3p": {"electrons_per_atom": 3.2, "centre_eV": -2.83, "lower_mark_eV": -6.0, "upper_mark_eV": -1.0}}, "states_at_the_fermi_level_per_eV_per_atom": 0.25, "mean_states_per_eV_per_atom_in_ranges_from_the_fermi_level": {"−1.5 to 0 eV": 0.31, "−0.3 to 0 eV": 0.19, "0 to 0.3 eV": 0.38, "0 to 1.5 eV": 0.79}, "shares_at_the_fermi_level_percent": {"Sc 3d": 53, "Al 3p": 16, "Zn 3d": 1, "the rest": 30}, "states_at_the_fermi_level_per_eV_per_atom_of_its_element": {"Sc 3d": 0.53, "Zn 3d": 0.006, "Al 3p": 0.16}}, "structure": {"cell": {"a": 6.636}, "sites": [["Sc", "4a", 0, 0, 0], ["Mg", "4b", 0.5, 0.5, 0.5], ["Zn", "4c", 0.25, 0.25, 0.25], ["Al", "4d", 0.75, 0.75, 0.75]], "relaxed_in": "r²SCAN", "starting_structure": "a calculated one from the Open Quantum Materials Database"}, "ground_state": {"method": "r²SCAN", "program": "our DFT code", "energy_above_hull_meV_per_atom": 100, "magnetic_order": "none"}, "notes_on_the_results": {"notes": ["Within 1.5 eV of the Fermi level the density of states, per eV and atom and averaged over about 0.1 eV, is highest (1.62) at +1.15 eV. Within 1.5 eV of the Fermi level it is lowest (0.18) at −0.20 eV."]}, "run_times": {"this_property": ["Our DFT code, r²SCAN single point with density of states (4 atoms, 9×9×9 k-mesh, 17×17×17 k-mesh for the density of states): 17 s on 4 vCPUs (Intel Xeon)."]}}